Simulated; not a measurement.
{"formula": "ErP5O14", "space_group": "C2/c", "property": "relaxed structure and formation energy", "method": {"name": "r²SCAN", "program": "our DFT code", "known_error": "On compounds of trivalent lanthanides with 4f in the core in our tests, it missed measured volumes by 1.5% and five formation enthalpies by 0.1 eV per atom on average. Its competing phases and elements may have used any of our builds. Put on one zero, their energies agreed within 0.13 meV per atom in nine of ten, but about one magnetic run in fifty ended in another state."}, "notes": ["A learned potential took the relaxation's first steps, and DFT finished it. No distortion of lower symmetry was looked for, except any that an order of spins or orbitals brings, so the crystal may be unstable against one.", "The hull is built from a list of measured and predicted phases of these elements, in the same method. Most of those were relaxed by a learned potential and then loosely by DFT, which in a few left the potential's cell as it was.", "A label such as Er1 counts that element's sites, in the structure's order.", "Er is calculated as trivalent, with its 4f electrons held in the core, so their moment and levels are left out. Its PAW file is pslibrary's, regenerated with an added f projector that was set by agreement with VASP.", "Holding 4f in the core leaves false steps in formation energy from one lanthanide to the next. In our tests against measurement, and relative to La₂O₃, the sesquioxides in plain r²SCAN are bound too weakly by 0.4 eV for each Pr, 0.25 for Nd and 0.1 for Sm, and too strongly by up to 0.1 for Tb to Er and 0.2 for Tm. Gd's and Lu's, with 4f in the valence, are 0.15 and 0.2 too weak on that scale. The steps are smaller in alloys. The energy above the hull mostly cancels these steps. A frozen 4f shell overstates the lanthanides' contraction. In our r²SCAN tests against measured cells, insulators' volumes were typically 2% too large with Pr or Nd and 1 to 2% too small with Dy to Tm, against 0.5% too large with Y, La or Lu.", "The gap in r²SCAN is usually too narrow, but the 4f levels that are left out, above all Pr's and Tb's, can really lie inside a wide gap, and make the real one narrower still."], "caution": "Some of these results are doubtful; see the notes after them.", "values": {"formation_energy_eV_per_atom": -2.548, "energy_above_hull_meV_per_atom": 0, "band_gap_eV": 6.28, "gap_is_direct": false, "least_direct_gap_eV": 6.35, "density_g_per_cm3": 3.57, "volume_Å3_per_atom": 12.69, "magnetic_order_without_4f_moments": "none", "dimensions_of_bonding": 3, "is_polar": false, "nearest_neighbours_Å": {"P–O": 1.46, "Er–O": 2.25}, "neighbours": {"Er1 and Er2": "8 O at 2.25 to 2.37 Å", "P1, P2, P3, P4 and P5": "4 O at 1.46 to 1.64 Å", "O1, O2, O3, O5, O7, O8, O9 and O10": "1 P at 1.46 to 1.48 Å and 1 Er at 2.25 to 2.37 Å", "O4, O6, O11, O12, O13 and O14": "2 P at 1.56 to 1.64 Å (125 to 142° apart)"}, "lowest_mixture_of_other_formulas": [{"formula": "ErP3O9", "space_group": "P2_1/m", "share_of_atoms": 0.65, "formation_energy_eV_per_atom": -2.748, "structure_is_from": "the Materials Project"}, {"formula": "P2O5", "space_group": "Pnma", "share_of_atoms": 0.35, "formation_energy_eV_per_atom": -2.118, "structure_is_from": "the Materials Project"}], "energy_above_that_mixture_meV_per_atom": -20}, "structure": {"cell": {"a": 12.867, "b": 12.748, "c": 12.387, "beta": 91.37}, "sites": [["Er", "4e", 0, 0.0194, 0.25], ["Er", "4e", 0, 0.4684, 0.25], ["P", "8f", 0.0242, 0.35, 0.5337], ["P", "8f", 0.1453, 0.0339, 0.9993], ["P", "8f", 0.1492, 0.1686, 0.6031], ["P", "8f", 0.1757, 0.2478, 0.2604], ["P", "8f", 0.1827, 0.3642, 0.8907], ["O", "8f", 0.0246, 0.4, 0.4269], ["O", "8f", 0.06, 0.4043, 0.6338], ["O", "8f", 0.0771, 0.0653, 0.0883], ["O", "8f", 0.0861, 0.2407, 0.5225], ["O", "8f", 0.09, 0.1283, 0.6934], ["O", "8f", 0.0916, 0.3025, 0.9437], ["O", "8f", 0.111, 0.0385, 0.8856], ["O", "8f", 0.114, 0.154, 0.2852], ["O", "8f", 0.1264, 0.3486, 0.2314], ["O", "8f", 0.1528, 0.4528, 0.8216], ["O", "8f", 0.1933, 0.0826, 0.5259], ["O", "8f", 0.2434, 0.274, 0.8352], ["O", "8f", 0.2455, 0.2372, 0.636], ["O", "8f", 0.2495, 0.3972, 0.9929]], "relaxed_in": "r²SCAN", "before_relaxation": {"source": "a calculated one from the Materials Project", "space_group": "C2/c", "cell": {"a": 12.792, "b": 12.693, "c": 12.317, "beta": 91.2}, "sites": [["Er", "4e", 0, 0.0196, 0.25], ["Er", "4e", 0, 0.4685, 0.25], ["P", "8f", 0.0252, 0.3504, 0.5335], ["P", "8f", 0.1453, 0.0342, 0.9983], ["P", "8f", 0.1498, 0.1683, 0.6026], ["P", "8f", 0.1749, 0.2481, 0.2601], ["P", "8f", 0.1825, 0.3643, 0.891], ["O", "8f", 0.0259, 0.4007, 0.4267], ["O", "8f", 0.0605, 0.4047, 0.634], ["O", "8f", 0.0769, 0.0652, 0.0878], ["O", "8f", 0.0874, 0.2414, 0.5225], ["O", "8f", 0.0897, 0.128, 0.6927], ["O", "8f", 0.0909, 0.3029, 0.944], ["O", "8f", 0.1112, 0.0389, 0.8846], ["O", "8f", 0.1133, 0.1543, 0.2855], ["O", "8f", 0.1254, 0.3485, 0.2302], ["O", "8f", 0.1531, 0.4531, 0.8219], ["O", "8f", 0.1933, 0.0824, 0.5249], ["O", "8f", 0.2435, 0.2743, 0.8351], ["O", "8f", 0.2465, 0.2358, 0.6364], ["O", "8f", 0.2494, 0.397, 0.9934]]}}, "notes_on_the_results": {"notes": ["Through its 8 O, each Er shares corners with 8 P. Through their 4 O, P1, P2 and P4 each share corners with 2 Er and 2 P (P–O–P 125 to 142°). Through their 4 O, P3 and P5 each share corners with 1 Er and 3 P (P–O–P 125 to 142°).", "The formation energy is relative to hcp Er (taken without spin, though weak 5d moments would lower that metal by about 20 meV per atom in r²SCAN with 4f frozen), black P (measured enthalpies usually start from red P or else from white P, which lies higher) and O₂ molecules.", "Another structure of this formula, one from the Materials Project in space group Pnma, lies 4 meV per atom above the crystal, which counts as a tie, and its volume is about 3% smaller.", "The relaxed crystal is itself among the listed phases, one from the Materials Project, and the Materials Project or the COD lists a sample in its space group.", "No moments survive from a start with parallel spins.", "The band gap is indirect, from the zone-boundary point k = (1, 0, 0) to Γ. The least direct gap lies at Γ. Here k is in the reciprocal axes of the conventional cell."]}, "run_times": {"relaxation_and_ground_state": ["The learned potential PET-OMat, first guess at the structure, which DFT may not use (80 atoms): 27 s on 4 vCPUs (AMD EPYC).", "Our DFT code, r²SCAN single point (80 atoms, 12 k-points, spin-polarised): 18 s on 16 vCPUs (AMD EPYC).", "Our DFT code, r²SCAN single point (80 atoms, 36 k-points): 53 s on 4 vCPUs (AMD EPYC 9R45).", "Our DFT code, r²SCAN relaxation (80 atoms, 12 k-points, 7 steps): 59 s on 4 vCPUs (AMD EPYC 9R45).", "Our DFT code, r²SCAN single point with band energies (80 atoms, 12 k-points, bands at 54 k-points): 2.0 min on 16 vCPUs (Intel Xeon Platinum 8375C).", "Our DFT code, r²SCAN single point with band energies (80 atoms, 12 k-points, bands at 10 k-points): 4 s on one H100 GPU.", "Together these used 46 vCPU-minutes and 4 s of an H100."]}}